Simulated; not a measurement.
{"subject": "A step of wet etching: the Si–O bond of Si(OSi(OH)₃)(OH)₂–OSi(OH)₃, attacked in water by F⁻, with 3 further water molecules", "context": "The cluster is a free molecule that stands for one site of SiO₂, with no lattice to hold it. The etchant is met in ammonium fluoride and buffered HF. Clusters and etchants are crossed systematically, so this needn't be a workable etch, and one step's rate isn't a film's etch rate.", "cluster_smiles": "O[Si](O)(O)O[Si:1](O)(O)[O:2][Si](O)(O)O", "etchant_smiles": "[F-:3]", "numbered_atoms": "1 is the centre, 2 leaves it, and 3 or an atom like it attacks. Protons on N, O, S and halogens are free to move, so the names are of the starting forms.", "total_charge": -1, "method": {"search": "A learned potential (OrbMol-v2), with a correction for the solvent that we fitted to DFT, searched at random for the complexes, intermediates and saddles, with protons passing directly or by way of the other molecules. It kept only paths on which the named etchant breaks the named bond, though a water may bind the centre too, and which leave the cluster's other bonds whole. So an attack by another of the molecules, on another bond or on a capping group may be faster. Most of that search ran on a quicker network that we taught to copy the potential, which then refined the lowest. All structures are closed shells, so no path by way of radicals, or of the solid's own electrons and holes, was searched.", "structures_and_vibrations": "B3LYP-D4 in PySCF, in a C-PCM continuum of water with SMD's radii (but at least 2 Å for metals), then converged the lowest candidates, followed each saddle downhill to both its ends by relaxations in short steps, and gave the vibrations, by differences of its forces. Its basis is def2-SVP on H to F, and def2-TZVP on heavier atoms without the main groups' f functions, with diffuse functions on N, chalcogens and halogens. Every structure, vibration and energy here is from DFT or beyond. ", "energies": "Final energies are single points by PySCF, in the def2-TZVPD basis with density fitting, in SMD's continuum of water at 25 °C, with SMD18's radii for Br and I and at least 2 Å for each metal. Elements past Kr have def2's scalar-relativistic core potentials, and there is no other relativity, no spin–orbit coupling and no counterpoise correction. The second continuum is C-PCM, with 1.2 times the van der Waals radii (1.32 Å for H, and at least 2.4 Å for metals) and no surface tensions. The values in a vacuum are on the same structures. There most ions with two or more negative charges don't bind their last electrons, which only the basis holds in. CCSD(T) is a composite estimate of its basis limit in a vacuum, with ωB97M-V's solvation energy added: Hartree–Fock in quadruple zeta, MP2's correlation extrapolated from triple and quadruple zeta (both by PySCF), and Psi4's DLPNO-CCSD(T) less its local MP2 in triple zeta, with its normal cut-offs, but for a tight one on pairs and looser ones on triples. The bases are jun-cc-pV(n+d)Z for H, B to F and Al to Cl, cc-pwCVnZ for the d block, and aug-cc-pwCVnZ less its highest diffuse shell for the heavier p block, with core potentials from Cu on. The d block's outer cores and the heavier p block's d shells are correlated, and other cores are frozen. On 14 small reactions of ours, the local approximation was 0.014 eV (0.6% of their mean size) from canonical CCSD(T) on average, and at most 0.04 eV (3%), and bound every complex a little too weakly.", "charges_and_bond_orders": "Charges, Wiberg's bond orders (both in intrinsic atomic orbitals) and frontier levels are ωB97M-V's in SMD. Atoms are numbered by their lines in that point's own structure, and angles are in degrees.", "free_energies": "A free energy adds to each method's energy the zero-point and thermal terms of a rigid rotor and harmonic oscillator, with Grimme's free-rotor entropy for soft modes, at 1 mol/L. Each state is the lowest arrangement that was found for it, with no symmetry number or entropy of conformers, so values are for one bond. Changes of conformer and of hydrogen bonds, the moves of protons away from an intermediate's centre or within the reactants' and products' complexes, and a metal's uptake of water are all taken to be fast.", "barriers_and_rates": "The barrier is the largest rise in free energy along the path, from the separate reactants, their complex, or any intermediate that is reached before that rise's top. B3LYP-D4, with estimated thermal terms, judges which minima off the path are so reached. But where such a minimum seemed deep enough to raise the barrier, and its way in lay within about 30 kJ/mol of that top, ωB97M-V at 25 °C settles it for all methods. Every method's barrier is along the path that is lowest by ωB97M-V, which needn't be its own lowest. Rates are Eyring's, with no tunnelling or recrossing. The continuum is that of pure water at 25 °C at every temperature, which is a rough stand-in for a hot or concentrated bath, and its own entropy is counted in the energy. Bringing molecules together costs a gas's entropy here, so a barrier from the separate reactants probably grows too fast with temperature, by roughly 15 kJ/mol in 100 K, and these rates give no reliable activation energy."}, "known_errors": "These calculations missed their check against measurements, in every method. On 31 measured rates of molecules in water, ωB97M-V's barriers are 13 kJ/mol (17%) off on average, which is over a hundredfold in rate. It orders 49 of 53 clearly different pairs of molecules' rates rightly, but its differences are about as far off as the measured ones are large. Against 19 etch rates of Si, Ge and their compounds, each taken as one site's barrier, it's 27 kJ/mol (30%) off, and orders only 16 of 21 clear pairs rightly, so it doesn't predict selectivities. Its 22 activation energies are 30 kJ/mol (51%) too low on average. No molecule tested an oxidation, fluoride's attack on Si, or any bond of Si or Ge but Si–O, and nothing tested HfO₂, ZrO₂, a low-k film or any III–V compound but AlN. For Si–O bonds, ωB97M-V's barriers are 13 kJ/mol (19%) too high on average for four methylsiloxanes with H₃O⁺ and OH⁻, but 30 (30%) too low against six etch rates of silica. In our own tests, three new searches in place of the one, with an earlier and less thorough way of following them up, moved 102 barriers by 4 kJ/mol (6%) on average, 13 of them by over 10, and by at most 26. Converging and vibrating the structures again in a triple-zeta basis on every atom moved 21 smaller cases' barriers by 1.2 kJ/mol (1.4%) on average, and by at most 4. The forces leave out the grid's response. Adding it, on a finer grid, moved 34 structures' free energies by 0.3 kJ/mol on average (0.4% of a typical barrier), and by at most 3.", "separate_reactants": {"about": "The zero of every level is the cluster alone at 1 mol/L, and the etchant together with its waters at 1 mol/L, each in the continuum.", "cluster": {"centre": "Si6", "centre's_charge": 1.98, "centre's_neighbours": [{"atoms": "Si6–O9", "group": "O(Si), which leaves", "length_ang": 1.627, "bond_order": 0.71, "charge": -1.02, "hydrogen_bonds_accepted": 0}, {"atoms": "Si6–O5", "group": "O(Si)", "length_ang": 1.629, "bond_order": 0.7, "charge": -1.02, "hydrogen_bonds_accepted": 0, "angle_from_the_leaving_atom": 108}, {"atoms": "Si6–O7", "group": "OH", "length_ang": 1.628, "bond_order": 0.77, "charge": -0.91, "hydrogen_bonds_accepted": 0, "angle_from_the_leaving_atom": 112}, {"atoms": "Si6–O8", "group": "OH", "length_ang": 1.626, "bond_order": 0.77, "charge": -0.91, "hydrogen_bonds_accepted": 0, "angle_from_the_leaving_atom": 106}], "highest_filled_eV": -11.515, "lowest_empty_eV": 0.442}, "etchant_with_its_waters": {"molecules": "F⁻ + 3 H₂O", "highest_filled_eV": -11.043, "imaginary_modes_counted_as_real_per_cm": ["44i"]}}, "mechanism": "associative: the centre takes a new group, and the bond breaks afterwards", "lowest_path_found": [{"point": "the reactants' complex", "molecules": "Si₃H₈O₁₀ + F⁻ + 3 H₂O", "free_energy_at_25_C_kJ_per_mol": {"ωB97M-V": -10.3, "PBE0-D3(BJ)": -19.9, "r²SCAN-D4": -24.7, "LC-ωPBE-D3(BJ)": -7.4, "ωB97M-V in C-PCM": -18.9}, "energy_without_thermal_terms_by_ωB97M-V_kJ_per_mol": -96.3, "centre": "Si6", "centre's_charge": 1.96, "centre's_neighbours": [{"atoms": "Si6–O9", "group": "O(Si), which leaves", "length_ang": 1.627, "bond_order": 0.71, "charge": -1.03, "hydrogen_bonds_accepted": 0}, {"atoms": "Si6–O5", "group": "O(Si)", "length_ang": 1.627, "bond_order": 0.7, "charge": -1.02, "hydrogen_bonds_accepted": 0, "angle_from_the_leaving_atom": 109}, {"atoms": "Si6–O7", "group": "OH", "length_ang": 1.636, "bond_order": 0.75, "charge": -0.91, "hydrogen_bonds_accepted": 0, "angle_from_the_leaving_atom": 111}, {"atoms": "Si6–O8", "group": "OH", "length_ang": 1.619, "bond_order": 0.8, "charge": -0.95, "hydrogen_bonds_accepted": 0, "angle_from_the_leaving_atom": 110}]}, {"point": "saddle 1", "what": "Between the two ends of its descents, Si6–F14 forms.", "unstable_mode_per_cm": "165i", "that_mode_mostly_changes": ["Si6–F14"], "free_energy_at_25_C_kJ_per_mol": {"ωB97M-V": 26.7, "PBE0-D3(BJ)": 30.6, "r²SCAN-D4": 19.2, "LC-ωPBE-D3(BJ)": 37.8, "ωB97M-V in C-PCM": 18.0}, "energy_without_thermal_terms_by_ωB97M-V_kJ_per_mol": -67.7, "centre": "Si6", "centre's_charge": 1.92, "centre's_neighbours": [{"atoms": "Si6–O9", "group": "O(Si), which leaves", "length_ang": 1.637, "bond_order": 0.69, "charge": -1.02, "hydrogen_bonds_accepted": 0}, {"atoms": "Si6–O5", "group": "O(Si)", "length_ang": 1.645, "bond_order": 0.68, "charge": -1.02, "hydrogen_bonds_accepted": 0, "angle_from_the_leaving_atom": 117}, {"atoms": "Si6–O7", "group": "OH", "length_ang": 1.706, "bond_order": 0.62, "charge": -0.9, "hydrogen_bonds_accepted": 1, "angle_from_the_leaving_atom": 95}, {"atoms": "Si6–O8", "group": "OH", "length_ang": 1.65, "bond_order": 0.76, "charge": -0.91, "hydrogen_bonds_accepted": 0, "angle_from_the_leaving_atom": 121}, {"atoms": "Si6–F14", "group": "F", "length_ang": 2.109, "bond_order": 0.26, "charge": -0.64, "hydrogen_bonds_accepted": 2, "angle_from_the_leaving_atom": 83}]}, {"point": "intermediate 1", "what": "an adduct", "molecules": "Si₃H₈O₁₀F⁻ + 3 H₂O", "free_energy_at_25_C_kJ_per_mol": {"ωB97M-V": 4.5, "PBE0-D3(BJ)": 8.7, "r²SCAN-D4": -1.3, "LC-ωPBE-D3(BJ)": 16.0, "ωB97M-V in C-PCM": -6.3}, "energy_without_thermal_terms_by_ωB97M-V_kJ_per_mol": -94.4, "centre": "Si6", "centre's_charge": 1.91, "centre's_neighbours": [{"atoms": "Si6–O9", "group": "O(Si), which leaves", "length_ang": 1.732, "bond_order": 0.54, "charge": -1.05, "hydrogen_bonds_accepted": 0}, {"atoms": "Si6–O5", "group": "O(Si)", "length_ang": 1.682, "bond_order": 0.64, "charge": -1.03, "hydrogen_bonds_accepted": 0, "angle_from_the_leaving_atom": 93}, {"atoms": "Si6–O7", "group": "OH", "length_ang": 1.691, "bond_order": 0.68, "charge": -0.89, "hydrogen_bonds_accepted": 1, "angle_from_the_leaving_atom": 90}, {"atoms": "Si6–O8", "group": "OH", "length_ang": 1.695, "bond_order": 0.66, "charge": -0.88, "hydrogen_bonds_accepted": 1, "angle_from_the_leaving_atom": 89}, {"atoms": "Si6–F14", "group": "F", "length_ang": 1.739, "bond_order": 0.48, "charge": -0.66, "hydrogen_bonds_accepted": 0, "angle_from_the_leaving_atom": 178}]}, {"point": "saddle 2", "what": "Between the two ends of its descents, Si6–O9 breaks.", "unstable_mode_per_cm": "119i", "that_mode_mostly_changes": ["Si6–O9"], "free_energy_at_25_C_kJ_per_mol": {"ωB97M-V": 42.4, "PBE0-D3(BJ)": 43.3, "r²SCAN-D4": 31.7, "LC-ωPBE-D3(BJ)": 55.4, "ωB97M-V in C-PCM": 32.5}, "energy_without_thermal_terms_by_ωB97M-V_kJ_per_mol": -50.9, "centre": "Si6", "centre's_charge": 1.96, "centre's_neighbours": [{"atoms": "Si6–O9", "group": "O(Si), which leaves", "length_ang": 2.384, "bond_order": 0.18, "charge": -1.06, "hydrogen_bonds_accepted": 1}, {"atoms": "Si6–O5", "group": "O(Si)", "length_ang": 1.633, "bond_order": 0.7, "charge": -1.02, "hydrogen_bonds_accepted": 0, "angle_from_the_leaving_atom": 83}, {"atoms": "Si6–O7", "group": "OH", "length_ang": 1.634, "bond_order": 0.77, "charge": -0.92, "hydrogen_bonds_accepted": 0, "angle_from_the_leaving_atom": 86}, {"atoms": "Si6–O8", "group": "OH", "length_ang": 1.643, "bond_order": 0.75, "charge": -0.92, "hydrogen_bonds_accepted": 0, "angle_from_the_leaving_atom": 78}, {"atoms": "Si6–F14", "group": "F", "length_ang": 1.642, "bond_order": 0.56, "charge": -0.62, "hydrogen_bonds_accepted": 0, "angle_from_the_leaving_atom": 175}]}, {"point": "the products' complex", "molecules": "Si₂H₄O₆F⁻ + SiH₄O₄ + 3 H₂O", "free_energy_at_25_C_kJ_per_mol": {"ωB97M-V": 14.9, "PBE0-D3(BJ)": 4.5, "r²SCAN-D4": -3.0, "LC-ωPBE-D3(BJ)": 22.2, "ωB97M-V in C-PCM": 6.1}, "energy_without_thermal_terms_by_ωB97M-V_kJ_per_mol": -70.5, "centre": "Si6", "centre's_charge": 1.94, "centre's_neighbours": [{"atoms": "Si6–O9", "group": "OH(Si), which leaves", "length_ang": 3.569, "bond_order": 0, "charge": -0.96, "hydrogen_bonds_accepted": 0}, {"atoms": "Si6–O5", "group": "O(Si)", "length_ang": 1.641, "bond_order": 0.68, "charge": -1.03, "hydrogen_bonds_accepted": 0}, {"atoms": "Si6–O7", "group": "OH", "length_ang": 1.641, "bond_order": 0.74, "charge": -0.94, "hydrogen_bonds_accepted": 0}, {"atoms": "Si6–O8", "group": "O", "length_ang": 1.58, "bond_order": 0.96, "charge": -1.07, "hydrogen_bonds_accepted": 2}, {"atoms": "Si6–F14", "group": "F", "length_ang": 1.623, "bond_order": 0.6, "charge": -0.6, "hydrogen_bonds_accepted": 0}]}], "barrier": {"at_25_C_kJ_per_mol": {"ωB97M-V": 52.7, "PBE0-D3(BJ)": 63.2, "r²SCAN-D4": 56.4, "LC-ωPBE-D3(BJ)": 62.9, "ωB97M-V in C-PCM": 51.4}, "range_over_the_methods_kJ_per_mol": 11.8, "that_range_as_percent_of_ωB97M-V's_barrier": 22, "by_ωB97M-V_it_runs": "from the reactants' complex to saddle 2", "its_parts_by_ωB97M-V_kJ_per_mol": {"energy_in_a_vacuum": 52.6, "the_continuum": -7.2, "zero_point_energy": 3.1, "thermal_enthalpy": -3.1, "minus_T_times_entropy": 7.3}, "the_same_rise_by_the_structures'_B3LYP-D4_kJ_per_mol": 73.3}, "rates": [{"celsius": 25, "barrier_by_ωB97M-V_kJ_per_mol": 52.7, "log10_of_the_rate_per_second_with_1_mol_per_L_of_etchant": {"ωB97M-V": 3.6, "PBE0-D3(BJ)": 1.7, "r²SCAN-D4": 2.9, "LC-ωPBE-D3(BJ)": 1.8, "ωB97M-V in C-PCM": 3.8}, "log10_of_the_dilute_rate_constant_from_the_separate_reactants_by_ωB97M-V_L_per_mol_s": 5.4}, {"celsius": 80, "barrier_by_ωB97M-V_kJ_per_mol": 56.4, "log10_of_the_rate_per_second_with_1_mol_per_L_of_etchant": {"ωB97M-V": 4.5, "PBE0-D3(BJ)": 3.4, "r²SCAN-D4": 4.4, "LC-ωPBE-D3(BJ)": 2.6, "ωB97M-V in C-PCM": 5.1}}], "net_reaction": {"about": "That bond's reaction with the neutral reagent, between separate molecules in the continuum with no explicit water, each at 1 mol/L but for water, which is pure. Against eight measured equilibria, ωB97M-V's net reactions are 28 kJ/mol (109%) too favourable for the four in which HF replaces a borate's OH, and 6 (47%) off on average for the rest. Against the NBS tables (Wagman et al., J. Phys. Chem. Ref. Data 11, Suppl. 2, 1982), ωB97M-V in SMD hydrates a lone HF 14 kJ/mol (43%) too weakly, and a water 4 kJ/mol (16%) too strongly, which by itself makes the side with HF too high.", "smiles": "F + O[Si](O)(O)O[Si](O)(O)O[Si](O)(O)O >> O[Si](O)(O)O + O[Si](O)(O)O[Si](O)(O)F", "free_energy_at_25_C_kJ_per_mol": {"ωB97M-V": -29.6, "PBE0-D3(BJ)": -25.5, "r²SCAN-D4": -30.4, "LC-ωPBE-D3(BJ)": -26.1, "CCSD(T)": -30.9, "ωB97M-V in C-PCM": -24.8}, "energy_without_thermal_terms_by_ωB97M-V_kJ_per_mol": -5.0}, "other_saddles_or_held_points": {"about": "These are the structures' own B3LYP-D4 energies, with no thermal terms, above the reactants' complex. None is on the paths above.", "list": [{"between": ["the products' complex", "an adduct"], "is_a_saddle": true, "energy_kJ_per_mol": 91.2, "changing_bonds_ang": ["Si–O 2.32"]}, {"between": ["intermediate 1", "an adduct"], "is_a_saddle": true, "energy_kJ_per_mol": 96.3, "changing_bonds_ang": ["O–H 1.31", "O–H 1.13", "O–H 1.13", "O–H 1.31"]}]}, "starts_in_the_search": 10574, "series": ["Si(OH)–OSi(OH)₃, with OH or OSi(OH)₃ on the centre, in which what changes is the number of OSi(OH)₃ groups on the centre", "Si(OSi(OH)₃)(OH)₂–OSi(OH)₃ with each etchant"], "structures_ang": {"the separate cluster": ["O 1.073 -2.016 0.467", "Si 1.214 -0.681 1.416", "O -0.103 -0.438 2.345", "O 2.513 -0.868 2.373", "O 1.410 0.538 0.356", "Si 0.749 1.548 -0.737", "O 1.774 1.749 -1.986", "O 0.421 3.015 -0.118", "O -0.682 0.932 -1.205", "Si -1.710 -0.326 -1.095", "O -0.982 -1.737 -1.448", "O -2.918 -0.219 -2.176", "O -2.220 -0.269 0.472", "H 0.995 -2.886 0.890", "H -0.952 -0.325 1.865", "H 2.686 -0.236 3.087", "H 2.214 0.976 -2.373", "H 1.152 3.593 0.148", "H -0.233 -1.998 -0.869", "H -3.505 0.552 -2.172", "H -2.897 -0.902 0.760"], "the reactants' complex": ["O 3.557 -1.781 -1.185", "Si 2.084 -1.089 -1.123", "O 2.400 0.518 -1.253", "O 1.156 -1.641 -2.342", "O 1.360 -1.393 0.303", "Si 0.167 -1.186 1.390", "O 0.880 -1.497 2.829", "O -1.068 -2.208 1.165", "O -0.367 0.350 1.322", "Si -0.496 1.796 0.571", "O 0.544 2.882 1.187", "O -1.988 2.393 0.793", "O -0.114 1.583 -1.018", "F -2.820 -1.470 -0.497", "O -3.957 0.629 0.508", "O -1.281 -0.478 -2.259", "O 3.103 1.994 1.046", "H 3.637 -2.740 -1.083", "H 1.582 1.070 -1.302", "H 0.223 -1.300 -2.383", "H 0.326 -1.516 3.623", "H -1.790 -1.939 0.509", "H 1.504 2.623 1.180", "H -2.752 1.753 0.705", "H -0.625 0.896 -1.531", "H -3.544 -0.204 0.137", "H -4.332 0.369 1.363", "H -1.932 -0.888 -1.606", "H -1.768 -0.330 -3.083", "H 3.029 1.417 0.255", "H 3.282 1.387 1.781"], "saddle 1": ["O 1.874 0.153 -1.791", "Si 1.412 -1.409 -1.558", "O 0.384 -1.931 -2.714", "O 2.731 -2.357 -1.724", "O 0.706 -1.567 -0.107", "Si 0.266 -0.859 1.311", "O 1.802 -0.505 1.963", "O -0.235 -1.854 2.528", "O -0.216 0.703 1.236", "Si -0.482 2.013 0.315", "O 0.688 3.124 0.542", "O -1.909 2.683 0.725", "O -0.433 1.581 -1.278", "F -1.693 -1.243 0.634", "O -1.883 -0.636 -1.871", "O 2.959 1.570 0.536", "O -3.504 0.572 1.306", "H 1.136 0.805 -1.731", "H -0.533 -1.584 -2.601", "H 3.508 -2.176 -1.175", "H 2.377 -1.269 2.113", "H -1.122 -2.211 2.371", "H 1.595 2.721 0.558", "H -2.598 2.012 0.979", "H -1.072 0.887 -1.583", "H -1.922 -0.946 -0.923", "H -2.794 -0.633 -2.202", "H 2.870 1.172 -0.351", "H 2.640 0.847 1.130", "H -2.849 -0.149 1.115", "H -3.705 0.489 2.250"], "intermediate 1": ["O -2.849 -0.346 -0.052", "Si -1.974 0.272 -1.286", "O -0.884 -0.832 -1.831", "O -3.133 0.518 -2.426", "O -1.256 1.691 -0.951", "Si -0.063 2.189 0.125", "O -0.487 2.762 1.658", "O 1.531 2.142 -0.451", "O 0.144 0.592 0.763", "Si 0.021 -0.312 2.081", "O -0.418 0.601 3.372", "O -1.166 -1.445 1.861", "O 1.435 -1.062 2.436", "F -0.212 3.809 -0.487", "O 1.768 -0.244 -1.707", "O 2.265 -2.229 0.103", "O -0.397 -3.083 -0.163", "H -2.347 -0.736 0.700", "H 0.078 -0.592 -1.833", "H -2.865 0.933 -3.258", "H -0.674 3.711 1.687", "H 1.781 2.935 -0.947", "H -0.532 1.535 3.086", "H -0.922 -2.171 1.225", "H 1.856 -1.528 1.672", "H 1.795 0.651 -1.278", "H 2.255 -0.160 -2.540", "H 2.216 -1.523 -0.589", "H 3.104 -2.693 -0.040", "H -0.652 -2.407 -0.829", "H 0.578 -2.980 -0.099"], "saddle 2": ["O -2.666 -0.116 -0.253", "Si -1.808 0.252 -1.592", "O -0.767 -0.935 -2.008", "O -2.867 0.347 -2.839", "O -1.037 1.678 -1.429", "Si -0.326 2.752 -0.426", "O -1.004 2.979 1.044", "O 1.279 3.029 -0.640", "O 0.655 0.795 0.518", "Si 0.308 0.011 1.853", "O -0.140 1.142 2.979", "O -1.011 -0.993 1.709", "O 1.563 -0.866 2.462", "F -0.863 4.138 -1.124", "O 1.782 -0.486 -1.395", "O 2.301 -2.519 0.341", "O -0.446 -3.015 -0.007", "H -2.149 -0.389 0.546", "H 0.210 -0.759 -1.919", "H -3.632 0.935 -2.750", "H -0.744 2.400 1.790", "H 1.798 2.315 -0.231", "H -0.657 0.870 3.752", "H -0.843 -1.829 1.196", "H 1.957 -1.506 1.825", "H 2.360 0.091 -1.916", "H 1.412 0.080 -0.629", "H 2.336 -1.855 -0.391", "H 3.085 -3.080 0.241", "H -0.617 -2.439 -0.780", "H 0.533 -3.029 0.071"], "the products' complex": ["O -1.359 -0.852 -1.386", "Si -0.617 0.336 -2.234", "O 0.835 -0.121 -2.814", "O -1.648 0.590 -3.477", "O -0.462 1.682 -1.334", "Si 0.161 2.449 -0.025", "O -1.029 2.677 1.081", "O 1.473 1.770 0.534", "O 1.130 0.085 2.468", "Si -0.184 -0.826 2.191", "O -1.492 0.155 2.064", "O -0.080 -1.696 0.805", "O -0.351 -1.910 3.412", "F 0.431 3.958 -0.560", "O 2.788 0.161 -0.998", "O 2.335 -2.328 -0.027", "O -3.460 -0.360 0.347", "H -0.873 -1.222 -0.601", "H 1.625 -0.017 -2.216", "H -1.434 1.277 -4.125", "H -1.283 1.850 1.554", "H 1.318 0.783 1.751", "H -2.271 -0.108 1.496", "H 0.830 -2.001 0.503", "H -0.456 -1.575 4.315", "H 2.333 0.833 -0.382", "H 3.650 0.533 -1.236", "H 2.602 -1.453 -0.409", "H 2.319 -2.942 -0.777", "H -2.858 -0.559 -0.406", "H -3.975 -1.169 0.483"]}, "run_times": ["search by a learned potential (OrbMol-v2) plus a model of solvation (31 atoms): 1,076 s on 32 vCPUs (AMD EPYC).", "convergence of saddles, with the descents to their ends, by B3LYP-D4 in C-PCM water, in PySCF, 4 runs (31 atoms): 875 to 1,368 s each on 16 vCPUs (AMD EPYC).", "relaxation of the lowest candidates by B3LYP-D4 in C-PCM water, in PySCF, 3 runs (31 atoms): 618 to 903 s each on 16 vCPUs (AMD EPYC, Intel Xeon).", "vibrations by B3LYP-D4 in C-PCM water, in PySCF, 5 runs (31 atoms): 1,027 to 1,789 s each on 32 vCPUs (AMD EPYC, Intel Xeon).", "def2-TZVPD single points in PySCF, in four functionals in SMD water, and in ωB97M-V also in C-PCM and a vacuum, 7 runs (31 atoms): 1,068 to 1,616 s each on 8 vCPUs (AMD EPYC, Intel Xeon).", "search by a learned potential (OrbMol-v2) plus a model of solvation, 3 runs (10 to 21 atoms): 110 to 370 s each on 16 vCPUs (AMD EPYC, Intel Xeon).", "relaxation of the lowest candidates by B3LYP-D4 in C-PCM water, in PySCF, 2 runs (14 to 21 atoms): 283 to 318 s each on 8 vCPUs (AMD EPYC, Intel Xeon).", "vibrations by B3LYP-D4 in C-PCM water, in PySCF, 2 runs (14 to 21 atoms): 184 to 571 s each on 16 vCPUs (AMD EPYC).", "relaxation of the lowest candidates by B3LYP-D4 in C-PCM water, in PySCF, 3 runs (2 to 10 atoms): 12 to 149 s each on 4 vCPUs (AMD EPYC, Intel Xeon).", "vibrations by B3LYP-D4 in C-PCM water, in PySCF, 3 runs (2 to 10 atoms): 7 to 75 s each on 4 vCPUs (AMD EPYC, Intel Xeon).", "search by a learned potential (OrbMol-v2) plus a model of solvation, 2 runs (2 to 9 atoms): 11 to 208 s each on 4 vCPUs (AMD EPYC).", "def2-TZVPD single points in PySCF, in four functionals in SMD water, and in ωB97M-V also in C-PCM and a vacuum, 5 runs (2 to 21 atoms): 11 to 960 s each on 4 vCPUs (AMD EPYC, Intel Xeon)."]}